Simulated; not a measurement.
{"formula": "CaCu2SiS4", "space_group": "I-42m", "property": "band gap under pressure", "method": {"name": "r²SCAN, from cells of slightly less and more volume with the shape and atoms relaxed, at 0 K", "program": "dft", "known_error": "In our tests of r²SCAN on nine mostly stiff crystals without moments, the gap's dE/d ln V was on average 1.0 eV from the measured one and its dE/dP 7 meV per GPa, though a soft crystal's error per GPa can be many times that."}, "notes": ["The remaining notes are on the crystal's structure and ground state.", "r²SCAN puts Cu's and Ag's filled d levels too high, so such a compound's gap is typically 0.6 to 1.1 eV too narrow, and can close."], "caution": "Some of these results are doubtful; see the notes after them.", "values": {"gap_slope_with_pressure_meV_per_GPa": -54.4, "gap_slope_with_log_volume_eV": 3.15, "least_direct_gap_slope_with_log_volume_eV": null, "hydrostatic_bulk_modulus_GPa": 57.9}, "structure": {"cell": {"a": 5.876, "c": 9.074}, "sites": [["Ca", "2a", 0, 0, 0], ["Cu", "4d", 0, 0.5, 0.25], ["Si", "2b", 0, 0, 0.5], ["S", "8i", 0.2064, 0.2064, 0.3614]], "relaxed_in": "r²SCAN", "starting_structure": "a calculated one from the Alexandria database"}, "ground_state": {"method": "r²SCAN", "program": "dft", "energy_above_hull_meV_per_atom": 42, "band_gap_eV": 2.11, "magnetic_order": "none"}, "notes_on_the_results": {"notes": ["With 2% less and more volume (steps of 0.02 in ln V), and the shape and atoms relaxed, the pressure changes by +1.15 and −1.16 GPa, which is a bulk modulus of 57.9 GPa. Each 1% of volume changes a by −0.06% and c by 1.13%.", "The r²SCAN gap changes by −61 meV when squeezed and by +64 meV when stretched, so dE/d ln V is 3.15 eV and dE/dP is −54.4 meV per GPa.", "The least direct gap changes by −12 meV when squeezed and by +32 meV when stretched. Those make no single slope. The squeezed side alone gives a dE/d ln V of 0.61 eV and the stretched side 1.58, and neither counts as a result."]}, "run_times": {"this_property": ["r²SCAN relaxation in a fixed cell, 7 runs (8 atoms, 245 k-points): from 12 s (1 step) to 23 s (3 steps) on 4 vCPUs (AMD EPYC), summing to 2.1 min.", "r²SCAN single point with band energies, 3 runs (8 atoms, 75 k-points, bands at 38 k-points): 13 to 14 s each on 4 vCPUs (AMD EPYC), summing to 41 s.", "Together these used 11 vCPU-minutes."]}}